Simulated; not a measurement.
{"formula": "SrZrN2", "space_group": "R-3m", "property": "Seebeck coefficient against doping and temperature", "of": {"carriers": "electrons"}, "method": {"name": "Boltzmann equation at a constant relaxation time, on r²SCAN's bands with spin–orbit coupling", "program": "The DFT code and BoltzTraP2 26.3.1", "known_error": "In our tests on 18 doped crystals with gaps under 1 eV in r²SCAN, it missed 76 measured coefficients by 24 μV/K in the median, and nine in ten by under 100."}, "notes": ["BoltzTraP2 interpolated the bands from 242 k-points that symmetry leaves distinct, and misses further points near the edges by about 1 meV.", "The undoped values hang on the gap, and the coefficient above all on the assumption that electrons and holes have the same relaxation time. At 300 K they hold only for a perfect crystal, since a real one's defects can outnumber so few carriers. At 300 K the coefficient can be tens of μV/K off, since the sums count no state over 18 kT from the Fermi level.", "Each mass is that of one parabolic band with as many electrons and the same conductivity or Seebeck coefficient. Those are of the electrons alone, and count the undoped crystal's own among them.", "The values without an axis are for grains of all orientations side by side.", "While one sign of carrier conducts, the coefficient depends on how the relaxation time changes with energy, and not on its length. The second set of values has scattering in proportion to the density of states, which in doped crystals missed measurements by more, nearly always falling short, and sometimes had the wrong sign.", "The highest power factor is sought among the dopings of 10¹⁷ to 10²¹ per cm³ that give the coefficient the carriers' own sign, and leave the Fermi level within 0.5 eV of the gap.", "Doping only moves the Fermi level in the static crystal's bands, which is crude at 10²¹ per cm³. Phonon drag and polarons are left out, and whether the crystal can be so doped or so heated isn't calculated."], "caution": "Some of these results are doubtful; see the notes after them.", "structure": {"cell": {"a": 3.373, "c": 17.751}, "sites": [["Sr", "3a", 0, 0, 0], ["Zr", "3b", 0, 0, 0.5], ["N", "6c", 0, 0, 0.2335]], "relaxed_in": "r²SCAN", "starting_structure": "a calculated one from the Materials Project"}, "values": {"net_doping_per_cm3": [1e+18, 1e+19, 1e+20, 1e+21], "seebeck_coefficient_microvolt_per_K": {"300 K": [-461, -267, -102, -26], "600 K": [-538, -356, -172, -52], "900 K": [-270, -385, -220, -77]}, "seebeck_coefficient_with_scattering_by_density_of_states_microvolt_per_K": {"300 K": [-410, -219, -68, -12], "600 K": [-489, -305, -126, -25], "900 K": [-313, -340, -169, -40]}, "seebeck_coefficient_by_axis_microvolt_per_K": {"a": {"300 K": [-461, -267, -102, -26], "600 K": [-535, -356, -172, -52], "900 K": [-231, -381, -221, -77]}, "c": {"300 K": [-461, -267, -102, -26], "600 K": [-544, -356, -171, -51], "900 K": [-356, -393, -220, -76]}}, "conductivity_over_relaxation_time_1e18_per_ohm_m_s": {"300 K": [0.095, 0.95, 9.0, 72], "600 K": [0.092, 0.89, 8.6, 71], "900 K": [0.3, 0.9, 8.2, 70]}, "conductivity_over_relaxation_time_by_axis_1e18_per_ohm_m_s": {"a": {"300 K": [0.093, 0.92, 8.8, 71], "600 K": [0.09, 0.87, 8.4, 70], "900 K": [0.31, 0.89, 8.1, 69]}, "c": {"300 K": [0.1, 0.99, 9.4, 74], "600 K": [0.096, 0.93, 9.0, 73], "900 K": [0.28, 0.93, 8.6, 72]}}, "undoped_seebeck_coefficient_microvolt_per_K": {"300 K": -401, "600 K": -244, "900 K": -192}, "undoped_seebeck_coefficient_with_scattering_by_density_of_states_microvolt_per_K": {"300 K": -348, "600 K": -296, "900 K": -266}, "undoped_seebeck_coefficient_by_axis_microvolt_per_K": {"a": {"300 K": -268, "600 K": -168, "900 K": -145}, "c": {"300 K": -721, "600 K": -424, "900 K": -301}}, "undoped_conductivity_over_relaxation_time_1e18_per_ohm_m_s": {"300 K": 1.6e-05, "600 K": 0.019, "900 K": 0.27}, "undoped_conductivity_over_relaxation_time_by_axis_1e18_per_ohm_m_s": {"a": {"300 K": 1.7e-05, "600 K": 0.02, "900 K": 0.28}, "c": {"300 K": 1.4e-05, "600 K": 0.017, "900 K": 0.25}}, "undoped_carriers_of_each_sign_per_cm3": {"300 K": 110000000000000.0, "600 K": 1.4e+17, "900 K": 2.2e+18}, "fermi_level_above_the_conduction_band_bottom_eV": {"300 K": [-0.07, -0.01, 0.09, 0.4], "600 K": [-0.2, -0.08, 0.07, 0.39], "900 K": [-0.28, -0.17, 0.03, 0.38]}, "conductivity_mass_in_electron_masses": {"300 K": [0.3, 0.3, 0.31, 0.39], "600 K": [0.31, 0.32, 0.33, 0.4], "900 K": [0.33, 0.33, 0.34, 0.4]}, "seebeck_mass_in_electron_masses": {"300 K": [0.78, 0.78, 0.79, 0.87], "600 K": [0.79, 0.8, 0.81, 0.88], "900 K": [0.81, 0.81, 0.82, 0.89]}, "highest_power_factor_over_relaxation_time_1e10_W_per_m_K2_s": {"300 K": 9.7, "600 K": 26, "900 K": 47}, "doping_at_that_power_factor_per_cm3": {"300 K": 6e+19, "600 K": 2e+20, "900 K": 3e+20}, "seebeck_coefficient_at_that_power_factor_microvolt_per_K": {"300 K": -132, "600 K": -135, "900 K": -136}, "gap_of_these_bands_eV": 0.61}, "ground_state": {"method": "r²SCAN", "program": "dft", "energy_above_hull_meV_per_atom": 0, "magnetic_order": "none"}, "notes_on_the_results": {"notes": ["The undoped crystal's own electrons and holes change the coefficient by 10 μV/K or more up to 10¹⁸ per cm³ at 600 K and up to 10¹⁹ at 900 K, and the second set's often at heavier doping and lower temperature too. Those values hang on the gap, and on giving electrons and holes the same relaxation time. r²SCAN usually makes a gap too narrow. HSE06 gives these bands a gap of 1.15 eV.", "The bands have a gap of 0.61 eV, against a gap of 0.63 eV without spin–orbit coupling.", "Within 0.3 eV of their bottom, the conduction bands have minima at the zone-boundary point k = (0, 0.5, 1) (3 valleys). Here k is in the reciprocal axes of the conventional cell. Valleys with a barrier of under 15 meV between them count as one.", "The remaining notes are on the crystal's structure and ground state.", "At its size, the gap in r²SCAN is typically 20 to 40% too narrow, by our tests, and can be under half the real one."]}, "run_times": {"this_property": ["r²SCAN+SOC single point with band energies, 2 runs (4 atoms, 432 k-points): 24 s (bands at 88 k-points) and 24 s (bands at 82 k-points) on 4 vCPUs (AMD EPYC).", "r²SCAN+SOC single point with band energies (4 atoms, 432 k-points, bands at 112 k-points): 8 s on 16 vCPUs (AMD EPYC).", "BoltzTraP2, band interpolation and Boltzmann transport (4 atoms, 4 bands, 242 irreducible k-points): 6 s on 4 vCPUs (AMD EPYC).", "BoltzTraP2, band interpolation and search for valleys (4 atoms, 4 bands, 242 irreducible k-points): 5 s on 4 vCPUs (AMD EPYC).", "Together these used 6.1 vCPU-minutes."]}}